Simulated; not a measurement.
{"formula": "LaMgRh", "space_group": "Pnma", "property": "orbital make-up of the electronic states", "method": {"name": "r²SCAN, with Löwdin's projections of the states", "program": "our DFT code", "known_error": "In our tests on 61 crystals, our DFT code and VASP agreed within 0.05 eV on a centre and 1 point on a share nine times in ten, but another choice of orbitals often changes a share by 10 to 60% of itself, and typically moves a centre by 0.1 eV, or by 0.3 for an early metal's d and 0.7 for a metal's p."}, "notes": ["Our DFT code projects the states on free atoms' orbitals, made orthogonal by Löwdin's method, and our own script averages over energy, so counts and shares are approximate.", "A shell's centre is the mean energy of the middle 80% of its filled states, over all its element's atoms, and its marks are the means around their 10% and 90% points. Its count includes its share of the bonds, so a formally empty shell has one too.", "Energies are from the Fermi level, and states are counted down to −12 eV, or −17 for La 5d. A shell may have gaps between its marks, so its centre is a mean and needn't be a level. Weight in a distant band can pull a mark far out, and the centre too.", "Densities of states are of both spins, and are converged to about 5%, except beside narrow peaks and in dips. Those at the Fermi level are averaged over about 0.1 eV, so beside a steep edge they take in its tail.", "The rest of the states lies in shells that aren't named, such as most elements' outer s, or in no orbital, as between the atoms. Most metals' empty p shells aren't projected on, so their neighbours' counts and shares take in part of that weight.", "The d shell of La is wide enough to take in part of the neighbours' states, so its weight in the filled states and at the Fermi level can be too high.", "The f shell of La is empty in the free atom, so its count is mixed in from other states, and its weight in the filled states and at the Fermi level depends much on the projection."], "structure": {"cell": {"a": 7.669, "b": 4.172, "c": 16.936}, "sites": [["La", "4c", 0.0485, 0.25, 0.2196], ["La", "4c", 0.167, 0.25, 0.4387], ["Mg", "4c", 0.1335, 0.25, 0.6479], ["Mg", "4c", 0.4946, 0.25, 0.5633], ["Rh", "4c", 0.2439, 0.25, 0.0616], ["Rh", "4c", 0.2552, 0.25, 0.8138]], "relaxed_in": "r²SCAN", "starting_structure": "a measured one from the Crystallography Open Database"}, "values": {"filled_shells": {"La 5d": {"electrons_per_atom": 2.4, "centre_eV": -2.14, "lower_mark_eV": -3.7, "upper_mark_eV": -0.4}, "La 4f": {"electrons_per_atom": 0.2, "centre_eV": -1.72, "lower_mark_eV": -2.8, "upper_mark_eV": -0.3}, "Rh 4d": {"electrons_per_atom": 8.6, "centre_eV": -2.21, "lower_mark_eV": -3.0, "upper_mark_eV": -1.5}}, "states_at_the_fermi_level_per_eV_per_atom": 0.5, "mean_states_per_eV_per_atom_in_ranges_from_the_fermi_level": {"−1.5 to 0 eV": 0.45, "−0.3 to 0 eV": 0.45, "0 to 0.3 eV": 0.51, "0 to 1.5 eV": 0.72}, "shares_at_the_fermi_level_percent": {"La 5d": 48, "Rh 4d": 16, "La 4f": 5, "the rest": 32}, "states_at_the_fermi_level_per_eV_per_atom_of_its_element": {"La 5d": 0.72, "La 4f": 0.077, "Rh 4d": 0.23}}, "ground_state": {"method": "r²SCAN", "program": "our DFT code", "energy_above_hull_meV_per_atom": 0, "magnetic_order": "none"}, "notes_on_the_results": {"notes": ["Within 1.5 eV of the Fermi level the density of states, per eV and atom and averaged over about 0.1 eV, is highest (0.97) at +1.00 eV. Within 1.5 eV of the Fermi level it is lowest (0.32) at −1.40 eV."]}, "run_times": {"this_property": ["Our DFT code, r²SCAN single point with density of states (24 atoms, 135 k-points, 576-point k-mesh for the density of states): 2.2 min on 16 vCPUs (AMD EPYC)."]}}